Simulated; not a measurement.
{"material": "amorphous Y₀.₆Zr₀.₄O₁.₇ on GaN", "family": "amorphous insulators on GaN and silicon carbide", "design": {"channel": "GaN", "host": "Y", "guest": "Zr", "share": 0.4, "nitrogen": 0}, "what": "one periodic stack of amorphous Y₀.₆Zr₀.₄O₁.₇ and GaN(0001), with two interfaces", "formula": "Ga120Y24Zr16H18N120O77", "method": "Quenched from the melt with the learned potential PET-MAD, and partly relaxed in r²SCAN with the channel's inner planes held. The barriers use this stack's line-up, HSE06 edges for the channel, and dielectric-dependent PBE0 edges for the vibrating glass. The channel is two mirrored halves, whose backs are capped with hydrogen and face each other across a gap.", "check_against_measurements": {"summary": "Barriers for holes were compared with 18 photoemission values from three groups, mostly of simple oxides on GaN. A change of insulator within one group's values was 0.63 eV off, against 1.03 eV for predicting no change, but among the metal oxides alone it was hardly better than predicting no change. Barriers for electrons failed the same check (1.6 eV off, no better than no change), and oxynitrides, the interface's own dipole and the other properties are unchecked.", "properties": {"barrier for holes": {"bar": "missed, with an error in a change of 0.63 eV, where 0.5 was allowed and predicting no change gives 1.03", "least_change_taken_as_resolved": "0.65 eV"}}, "failed": {"barrier for electrons": "an error in a change of 1.63 eV, against a bar of 0.50 and 1.60 for predicting no change"}}, "known_limit": "Against 12 measured cases on GaN and SiC, ten of this method's conduction edges were within about 0.8 eV, as often high as low. MgO's was about 3 eV too low, and that of an oxide of Al and Ti 1.5 eV too high. So a change in the barrier for electrons between insulators was no better than predicting none.", "caveats": ["By our own rule, a cell is partly crystallised if its cations' strongest Bragg peak is over half a perfect crystal's. Glassy ones have 0.15 to 0.4 of it, and some lie between.", "The hybrid's gaps of these glasses can miss those of real films by about 2 eV either way. Silica's is 9.9 eV against a measured 8.9 (Afanas'ev and Stesmans, 2000), and MgO's barriers on GaN are 2.3 eV for holes and 0.1 for electrons, against a measured 1.2 and 2.8 (Supardan and colleagues, 2019)."], "quench_ps": 13.8, "partly_crystallised": false, "strongest_bragg_peak_of_the_cations": 0.347, "barriers_ev": {"electrons": 1.047, "holes": 1.629}, "r2scan_gap_at_one_k_point_ev": 2.295, "largest_force_left_ev_angstrom": 0.58, "structure_from_learned_potential": {"lattice_angstrom": [[9.567, 5.524, 0.0], [-9.567, 5.524, 0.0], [0.0, 0.0, 45.552]], "sites_fractional": [["Ga", 0.0099, 0.4968, 0.6138], ["Ga", 0.1622, 0.8364, 0.6152], ["Ga", 0.9987, 0.999, 0.6186], ["Ga", 0.1621, 0.3233, 0.6159], ["Ga", 0.3334, 0.6675, 0.6152], ["Ga", 0.3394, 0.1681, 0.6173], ["Ga", 0.497, 0.5077, 0.6139], ["Ga", 0.6724, 0.8399, 0.6156], ["Ga", 0.4953, 0.9925, 0.6131], ["Ga", 0.6673, 0.3313, 0.6146], ["Ga", 0.8287, 0.6573, 0.6172], ["Ga", 0.8279, 0.168, 0.6169], ["N", 0.1676, 0.6705, 0.6014], ["N", 0.3321, 0.001, 0.6012], ["N", 0.1687, 0.1597, 0.6027], ["N", 0.3255, 0.4959, 0.6013], ["N", 0.5018, 0.8294, 0.6007], ["N", 0.5032, 0.3392, 0.6025], ["N", 0.67, 0.6696, 0.602], ["N", 0.838, 0.0066, 0.6022], ["N", 0.6615, 0.1641, 0.601], ["N", 0.8374, 0.4961, 0.6025], ["N", 0.9903, 0.829, 0.6027], ["N", 0.9981, 0.326, 0.6009], ["Ga", 0.1672, 0.6677, 0.5587], ["Ga", 0.3328, 0.0006, 0.5587], ["Ga", 0.1667, 0.165, 0.5596], ["Ga", 0.3316, 0.4992, 0.5587], ["Ga", 0.5005, 0.8324, 0.5584], ["Ga", 0.4999, 0.3336, 0.5591], ["Ga", 0.668, 0.6677, 0.559], ["Ga", 0.8349, 0.0015, 0.5595], ["Ga", 0.6667, 0.1664, 0.5585], ["Ga", 0.8341, 0.5001, 0.559], ["Ga", 0.9981, 0.8331, 0.5596], ["Ga", 0.9996, 0.3315, 0.5586], ["N", 0.0, 0.5, 0.5449], ["N", 0.1667, 0.8333, 0.5449], ["N", 0.0, 0.0, 0.5449], ["N", 0.1667, 0.3333, 0.5449], ["N", 0.3333, 0.6667, 0.5449], ["N", 0.3333, 0.1667, 0.5449], ["N", 0.5, 0.5, 0.5449], ["N", 0.6667, 0.8333, 0.5449], ["N", 0.5, 0.0, 0.5449], ["N", 0.6667, 0.3333, 0.5449], ["N", 0.8333, 0.6667, 0.5449], ["N", 0.8333, 0.1667, 0.5449], ["Ga", 0.0, 0.5, 0.5019], ["Ga", 0.1667, 0.8333, 0.5019], ["Ga", 0.0, 0.0, 0.5019], ["Ga", 0.1667, 0.3333, 0.5019], ["Ga", 0.3333, 0.6667, 0.5019], ["Ga", 0.3333, 0.1667, 0.5019], ["Ga", 0.5, 0.5, 0.5019], ["Ga", 0.6667, 0.8333, 0.5019], ["Ga", 0.5, 0.0, 0.5019], ["Ga", 0.6667, 0.3333, 0.5019], ["Ga", 0.8333, 0.6667, 0.5019], ["Ga", 0.8333, 0.1667, 0.5019], ["N", 0.1667, 0.6667, 0.4879], ["N", 0.3333, 1.0, 0.4879], ["N", 0.1667, 0.1667, 0.4879], ["N", 0.3333, 0.5, 0.4879], ["N", 0.5, 0.8333, 0.4879], ["N", 0.5, 0.3333, 0.4879], ["N", 0.6667, 0.6667, 0.4879], ["N", 0.8333, 1.0, 0.4879], ["N", 0.6667, 0.1667, 0.4879], ["N", 0.8333, 0.5, 0.4879], ["N", 0.0, 0.8333, 0.4879], ["N", 1.0, 0.3333, 0.4879], ["Ga", 0.1667, 0.6667, 0.4449], ["Ga", 0.3333, 1.0, 0.4449], ["Ga", 0.1667, 0.1667, 0.4449], ["Ga", 0.3333, 0.5, 0.4449], ["Ga", 0.5, 0.8333, 0.4449], ["Ga", 0.5, 0.3333, 0.4449], ["Ga", 0.6667, 0.6667, 0.4449], ["Ga", 0.8333, 1.0, 0.4449], ["Ga", 0.6667, 0.1667, 0.4449], ["Ga", 0.8333, 0.5, 0.4449], ["Ga", 0.0, 0.8333, 0.4449], ["Ga", 1.0, 0.3333, 0.4449], ["N", 0.0, 0.5, 0.4308], ["N", 0.1667, 0.8333, 0.4308], ["N", 0.0, 0.0, 0.4308], ["N", 0.1667, 0.3333, 0.4308], ["N", 0.3333, 0.6667, 0.4308], ["N", 0.3333, 0.1667, 0.4308], ["N", 0.5, 0.5, 0.4308], ["N", 0.6667, 0.8333, 0.4308], ["N", 0.5, 0.0, 0.4308], ["N", 0.6667, 0.3333, 0.4308], ["N", 0.8333, 0.6667, 0.4308], ["N", 0.8333, 0.1667, 0.4308], ["Ga", 0.0, 0.5, 0.3879], ["Ga", 0.1667, 0.8333, 0.3879], ["Ga", 0.0, 0.0, 0.3879], ["Ga", 0.1667, 0.3333, 0.3879], ["Ga", 0.3333, 0.6667, 0.3879], ["Ga", 0.3333, 0.1667, 0.3879], ["Ga", 0.5, 0.5, 0.3879], ["Ga", 0.6667, 0.8333, 0.3879], ["Ga", 0.5, 0.0, 0.3879], ["Ga", 0.6667, 0.3333, 0.3879], ["Ga", 0.8333, 0.6667, 0.3879], ["Ga", 0.8333, 0.1667, 0.3879], ["N", 0.1667, 0.6667, 0.3738], ["N", 0.3333, 1.0, 0.3738], ["N", 0.1667, 0.1667, 0.3738], ["N", 0.3333, 0.5, 0.3738], ["N", 0.5, 0.8333, 0.3738], ["N", 0.5, 0.3333, 0.3738], ["N", 0.6667, 0.6667, 0.3738], ["N", 0.8333, 1.0, 0.3738], ["N", 0.6667, 0.1667, 0.3738], ["N", 0.8333, 0.5, 0.3738], ["N", 0.0, 0.8333, 0.3738], ["N", 1.0, 0.3333, 0.3738], ["H", 0.3333, 1.0, 0.3514], ["H", 0.1667, 0.1667, 0.3514], ["H", 0.3333, 0.5, 0.3514], ["H", 0.5, 0.8333, 0.3514], ["H", 0.6667, 0.6667, 0.3514], ["H", 0.6667, 0.1667, 0.3514], ["H", 0.8333, 0.5, 0.3514], ["H", 0.0, 0.8333, 0.3514], ["H", 1.0, 0.3333, 0.3514], ["Ga", 0.0018, 0.5019, 0.0006], ["Ga", 0.1672, 0.8332, 0.0012], ["Ga", 0.0035, 0.0036, 0.0008], ["Ga", 0.1686, 0.3344, 1.0], ["Ga", 0.3362, 0.6653, 0.0008], ["Ga", 0.3339, 0.1652, 0.0001], ["Ga", 0.5013, 0.4935, 0.9987], ["Ga", 0.6713, 0.8362, 0.9988], ["Ga", 0.4998, 0.999, 0.0004], ["Ga", 0.6721, 0.3328, 0.0011], ["Ga", 0.8337, 0.6653, 0.9998], ["Ga", 0.8421, 0.1716, 0.998], ["N", 0.1698, 0.6672, 0.0143], ["N", 0.3339, 0.0002, 0.0144], ["N", 0.1709, 0.1695, 0.0147], ["N", 0.3384, 0.4995, 0.0137], ["N", 0.5029, 0.833, 0.0141], ["N", 0.5031, 0.3309, 0.0139], ["N", 0.6658, 0.665, 0.0126], ["N", 0.8355, 0.0017, 0.0138], ["N", 0.6699, 0.1654, 0.0134], ["N", 0.8348, 0.5007, 0.0147], ["N", 0.9996, 0.8324, 0.0142], ["N", 0.0035, 0.3366, 0.0143], ["Ga", 0.1671, 0.6665, 0.0571], ["Ga", 0.3337, 0.0004, 0.0571], ["Ga", 0.1674, 0.1672, 0.0571], ["Ga", 0.3341, 0.4997, 0.0567], ["Ga", 0.5008, 0.8333, 0.0568], ["Ga", 0.5003, 0.3332, 0.0569], ["Ga", 0.6663, 0.6665, 0.0562], ["Ga", 0.8333, 0.0004, 0.0565], ["Ga", 0.6676, 0.1664, 0.0565], ["Ga", 0.8337, 0.5003, 0.0572], ["Ga", 0.9997, 0.8332, 0.057], ["Ga", 0.0002, 0.3333, 0.0568], ["N", 0.0, 0.5, 0.0711], ["N", 0.1667, 0.8333, 0.0711], ["N", 0.0, 0.0, 0.0711], ["N", 0.1667, 0.3333, 0.0711], ["N", 0.3333, 0.6667, 0.0711], ["N", 0.3333, 0.1667, 0.0711], ["N", 0.5, 0.5, 0.0711], ["N", 0.6667, 0.8333, 0.0711], ["N", 0.5, 0.0, 0.0711], ["N", 0.6667, 0.3333, 0.0711], ["N", 0.8333, 0.6667, 0.0711], ["N", 0.8333, 0.1667, 0.0711], ["Ga", 0.0, 0.5, 0.114], ["Ga", 0.1667, 0.8333, 0.114], ["Ga", 0.0, 0.0, 0.114], ["Ga", 0.1667, 0.3333, 0.114], ["Ga", 0.3333, 0.6667, 0.114], ["Ga", 0.3333, 0.1667, 0.114], ["Ga", 0.5, 0.5, 0.114], ["Ga", 0.6667, 0.8333, 0.114], ["Ga", 0.5, 0.0, 0.114], ["Ga", 0.6667, 0.3333, 0.114], ["Ga", 0.8333, 0.6667, 0.114], ["Ga", 0.8333, 0.1667, 0.114], ["N", 0.1667, 0.6667, 0.1281], ["N", 0.3333, 1.0, 0.1281], ["N", 0.1667, 0.1667, 0.1281], ["N", 0.3333, 0.5, 0.1281], ["N", 0.5, 0.8333, 0.1281], ["N", 0.5, 0.3333, 0.1281], ["N", 0.6667, 0.6667, 0.1281], ["N", 0.8333, 1.0, 0.1281], ["N", 0.6667, 0.1667, 0.1281], ["N", 0.8333, 0.5, 0.1281], ["N", 0.0, 0.8333, 0.1281], ["N", 1.0, 0.3333, 0.1281], ["Ga", 0.1667, 0.6667, 0.171], ["Ga", 0.3333, 1.0, 0.171], ["Ga", 0.1667, 0.1667, 0.171], ["Ga", 0.3333, 0.5, 0.171], ["Ga", 0.5, 0.8333, 0.171], ["Ga", 0.5, 0.3333, 0.171], ["Ga", 0.6667, 0.6667, 0.171], ["Ga", 0.8333, 1.0, 0.171], ["Ga", 0.6667, 0.1667, 0.171], ["Ga", 0.8333, 0.5, 0.171], ["Ga", 0.0, 0.8333, 0.171], ["Ga", 1.0, 0.3333, 0.171], ["N", 0.0, 0.5, 0.1851], ["N", 0.1667, 0.8333, 0.1851], ["N", 0.0, 0.0, 0.1851], ["N", 0.1667, 0.3333, 0.1851], ["N", 0.3333, 0.6667, 0.1851], ["N", 0.3333, 0.1667, 0.1851], ["N", 0.5, 0.5, 0.1851], ["N", 0.6667, 0.8333, 0.1851], ["N", 0.5, 0.0, 0.1851], ["N", 0.6667, 0.3333, 0.1851], ["N", 0.8333, 0.6667, 0.1851], ["N", 0.8333, 0.1667, 0.1851], ["Ga", 0.0, 0.5, 0.2281], ["Ga", 0.1667, 0.8333, 0.2281], ["Ga", 0.0, 0.0, 0.2281], ["Ga", 0.1667, 0.3333, 0.2281], ["Ga", 0.3333, 0.6667, 0.2281], ["Ga", 0.3333, 0.1667, 0.2281], ["Ga", 0.5, 0.5, 0.2281], ["Ga", 0.6667, 0.8333, 0.2281], ["Ga", 0.5, 0.0, 0.2281], ["Ga", 0.6667, 0.3333, 0.2281], ["Ga", 0.8333, 0.6667, 0.2281], ["Ga", 0.8333, 0.1667, 0.2281], ["N", 0.1667, 0.6667, 0.2421], ["N", 0.3333, 1.0, 0.2421], ["N", 0.1667, 0.1667, 0.2421], ["N", 0.3333, 0.5, 0.2421], ["N", 0.5, 0.8333, 0.2421], ["N", 0.5, 0.3333, 0.2421], ["N", 0.6667, 0.6667, 0.2421], ["N", 0.8333, 1.0, 0.2421], ["N", 0.6667, 0.1667, 0.2421], ["N", 0.8333, 0.5, 0.2421], ["N", 0.0, 0.8333, 0.2421], ["N", 1.0, 0.3333, 0.2421], ["H", 0.3333, 1.0, 0.2645], ["H", 0.1667, 0.1667, 0.2645], ["H", 0.3333, 0.5, 0.2645], ["H", 0.5, 0.8333, 0.2645], ["H", 0.6667, 0.6667, 0.2645], ["H", 0.6667, 0.1667, 0.2645], ["H", 0.8333, 0.5, 0.2645], ["H", 0.0, 0.8333, 0.2645], ["H", 1.0, 0.3333, 0.2645], ["O", 0.6694, 0.8397, 0.9577], ["Y", 0.1739, 0.1838, 0.9317], ["Zr", 0.7646, 0.5847, 0.8672], ["O", 0.1869, 0.6452, 0.9109], ["Zr", 0.8414, 0.501, 0.9329], ["O", 0.6815, 0.3458, 0.9592], ["O", 0.9899, 0.509, 0.9602], ["Y", 0.246, 0.1278, 0.8105], ["O", 0.6974, 0.8707, 0.6554], ["O", 0.8121, 0.6101, 0.659], ["O", 0.526, 0.0392, 0.8511], ["O", 0.5411, 0.2728, 0.7205], ["Y", 0.9162, 0.4579, 0.8134], ["O", 0.215, 0.9237, 0.8352], ["Zr", 0.4081, 0.0931, 0.8769], ["O", 0.8412, 0.3962, 0.7181], ["O", 0.0325, 0.3745, 0.7848], ["Y", 0.5305, 0.8115, 0.8688], ["O", 0.9486, 0.6336, 0.844], ["O", 0.0294, 0.4682, 0.6539], ["O", 0.5931, 0.5335, 0.8365], ["O", 0.0261, 0.013, 0.9613], ["Y", 0.9616, 0.802, 0.6852], ["Zr", 0.5144, 0.3089, 0.9344], ["O", 0.1702, 0.3391, 0.96], ["O", 0.5936, 0.5177, 0.7763], ["Zr", 0.5844, 0.1285, 0.6794], ["Y", 0.361, 0.3982, 0.8703], ["O", 0.5927, 0.77, 0.7629], ["O", 0.8402, 0.8009, 0.853], ["O", 0.7618, 0.0237, 0.8868], ["Y", 0.0036, 0.8419, 0.936], ["O", 0.0089, 0.6425, 0.7869], ["O", 0.4914, 0.8395, 0.9133], ["O", 0.2702, 0.9212, 0.9002], ["O", 0.163, 0.9544, 0.7771], ["Zr", 0.743, 0.9423, 0.796], ["O", 0.9055, 0.7143, 0.736], ["O", 0.406, 0.0149, 0.7041], ["O", 0.8558, 0.8485, 0.7824], ["O", 0.4978, 0.5424, 0.6538], ["Y", 0.0894, 0.43, 0.9282], ["O", 0.4685, 0.9996, 0.7659], ["O", 0.1321, 0.956, 0.7123], ["O", 0.8586, 0.0688, 0.8289], ["O", 0.1031, 0.1281, 0.8455], ["O", 0.9953, 0.0009, 0.6603], ["Y", 0.0349, 0.6045, 0.7413], ["Y", 0.5088, 0.6557, 0.9353], ["O", 0.1549, 0.2966, 0.6559], ["Y", 0.1982, 0.1582, 0.6861], ["O", 0.5713, 0.1716, 0.9048], ["O", 0.2596, 0.1779, 0.7387], ["Y", 0.7589, 0.2269, 0.8716], ["Y", 0.8429, 0.0512, 0.6861], ["O", 0.3188, 0.7344, 0.8507], ["O", 0.7241, 0.3906, 0.8465], ["O", 0.2434, 0.8016, 0.7361], ["Zr", 0.3121, 0.0201, 0.7418], ["Zr", 0.582, 0.37, 0.8123], ["O", 0.3372, 0.663, 0.9595], ["Y", 0.2264, 0.4812, 0.6817], ["Y", 0.5714, 0.7148, 0.6851], ["O", 0.1713, 0.8341, 0.9603], ["Y", 0.4423, 0.5919, 0.7999], ["O", 0.5985, 0.5575, 0.7162], ["Y", 0.0012, 0.8002, 0.8105], ["Y", 0.5373, 0.402, 0.6781], ["O", 0.2739, 0.401, 0.8258], ["Y", 0.1404, 0.7293, 0.8733], ["Zr", 0.8827, 0.4701, 0.6775], ["O", 0.0271, 0.9993, 0.9024], ["O", 0.8523, 0.181, 0.9582], ["Zr", 0.1252, 0.3279, 0.7509], ["O", 0.3782, 0.1986, 0.6577], ["O", 0.841, 0.6606, 0.959], ["O", 0.3417, 0.3782, 0.703], ["O", 0.9264, 0.6683, 0.901], ["O", 0.4779, 0.9707, 0.6532], ["O", 0.4215, 0.2354, 0.8424], ["Y", 0.6907, 0.213, 0.749], ["O", 0.1837, 0.3414, 0.8988], ["O", 0.7675, 0.0846, 0.7693], ["Zr", 0.0582, 0.2649, 0.8212], ["O", 0.8826, 0.3765, 0.9061], ["O", 0.0396, 0.6515, 0.6937], ["O", 0.0845, 0.1632, 0.7839], ["O", 0.7896, 0.1719, 0.6567], ["O", 0.3262, 0.4447, 0.7629], ["O", 0.3667, 0.2378, 0.9006], ["Zr", 0.7243, 0.6915, 0.7475], ["Zr", 0.9196, 0.9959, 0.8679], ["O", 0.7894, 0.8493, 0.7128], ["O", 0.5027, 0.6146, 0.8874], ["O", 0.6742, 0.3293, 0.6577], ["O", 0.0222, 0.1642, 0.7193], ["O", 0.7255, 0.349, 0.7878], ["O", 0.4863, 0.9828, 0.96], ["O", 0.3302, 0.6717, 0.6553], ["O", 0.9591, 0.338, 0.8456], ["O", 0.5035, 0.4731, 0.9567], ["O", 0.1494, 0.8572, 0.6544], ["Y", 0.279, 0.8129, 0.6827], ["O", 0.6769, 0.0769, 0.7099], ["Zr", 0.4451, 0.368, 0.7437], ["Zr", 0.3191, 0.8179, 0.9362], ["Y", 0.0164, 0.9927, 0.7481], ["O", 0.1252, 0.4693, 0.7242], ["O", 0.433, 0.2395, 0.7818], ["O", 0.347, 0.1791, 0.959], ["Zr", 0.4307, 0.8079, 0.7486], ["Y", 0.3803, 0.8819, 0.8157], ["O", 0.5663, 0.8251, 0.8197], ["Y", 0.6787, 0.0268, 0.9354], ["O", 0.3331, 0.7037, 0.7838], ["O", 0.6629, 0.468, 0.9048], ["O", 0.4073, 0.7189, 0.7092]]}, "structure_after_r2scan": {"lattice_angstrom": [[9.567, 5.524, 0.0], [-9.567, 5.524, 0.0], [0.0, 0.0, 45.552]], "sites_fractional": [["Ga", 0.0037, 0.496, 0.6137], ["Ga", 0.1648, 0.8347, 0.6153], ["Ga", 0.9989, 0.9993, 0.6179], ["Ga", 0.1635, 0.3282, 0.6163], ["Ga", 0.3351, 0.6655, 0.6159], ["Ga", 0.3349, 0.1688, 0.6167], ["Ga", 0.501, 0.5002, 0.6148], ["Ga", 0.6693, 0.8333, 0.6171], ["Ga", 0.4983, 0.9952, 0.6127], ["Ga", 0.6661, 0.3312, 0.6141], ["Ga", 0.8305, 0.6592, 0.6169], ["Ga", 0.8308, 0.1657, 0.6165], ["N", 0.1684, 0.6675, 0.602], ["N", 0.3326, 0.0014, 0.6015], ["N", 0.1653, 0.1626, 0.6024], ["N", 0.331, 0.4966, 0.6021], ["N", 0.5019, 0.8289, 0.6013], ["N", 0.5011, 0.3335, 0.6013], ["N", 0.6699, 0.6673, 0.602], ["N", 0.8343, 0.0007, 0.6028], ["N", 0.6658, 0.1651, 0.6009], ["N", 0.8354, 0.4973, 0.6016], ["N", 0.9944, 0.8305, 0.6028], ["N", 0.998, 0.3276, 0.6011], ["Ga", 0.1675, 0.6673, 0.5589], ["Ga", 0.333, 0.0008, 0.5588], ["Ga", 0.1662, 0.1658, 0.5595], ["Ga", 0.3327, 0.4994, 0.5592], ["Ga", 0.5006, 0.8321, 0.5587], ["Ga", 0.4997, 0.333, 0.5587], ["Ga", 0.6677, 0.6674, 0.5592], ["Ga", 0.8337, 0.0001, 0.5597], ["Ga", 0.6673, 0.1668, 0.5584], ["Ga", 0.8336, 0.5003, 0.5587], ["Ga", 0.9986, 0.8332, 0.5596], ["Ga", 0.9996, 0.3317, 0.5586], ["N", 0.0, 0.5, 0.5449], ["N", 0.1667, 0.8333, 0.5449], ["N", 0.0, 0.0, 0.5449], ["N", 0.1667, 0.3333, 0.5449], ["N", 0.3333, 0.6667, 0.5449], ["N", 0.3333, 0.1667, 0.5449], ["N", 0.5, 0.5, 0.5449], ["N", 0.6667, 0.8333, 0.5449], ["N", 0.5, 0.0, 0.5449], ["N", 0.6667, 0.3333, 0.5449], ["N", 0.8333, 0.6667, 0.5449], ["N", 0.8333, 0.1667, 0.5449], ["Ga", 0.0, 0.5, 0.5019], ["Ga", 0.1667, 0.8333, 0.5019], ["Ga", 0.0, 0.0, 0.5019], ["Ga", 0.1667, 0.3333, 0.5019], ["Ga", 0.3333, 0.6667, 0.5019], ["Ga", 0.3333, 0.1667, 0.5019], ["Ga", 0.5, 0.5, 0.5019], ["Ga", 0.6667, 0.8333, 0.5019], ["Ga", 0.5, 0.0, 0.5019], ["Ga", 0.6667, 0.3333, 0.5019], ["Ga", 0.8333, 0.6667, 0.5019], ["Ga", 0.8333, 0.1667, 0.5019], ["N", 0.1667, 0.6667, 0.4879], ["N", 0.3333, 1.0, 0.4879], ["N", 0.1667, 0.1667, 0.4879], ["N", 0.3333, 0.5, 0.4879], ["N", 0.5, 0.8333, 0.4879], ["N", 0.5, 0.3333, 0.4879], ["N", 0.6667, 0.6667, 0.4879], ["N", 0.8333, 1.0, 0.4879], ["N", 0.6667, 0.1667, 0.4879], ["N", 0.8333, 0.5, 0.4879], ["N", 0.0, 0.8333, 0.4879], ["N", 1.0, 0.3333, 0.4879], ["Ga", 0.1667, 0.6667, 0.4449], ["Ga", 0.3333, 1.0, 0.4449], ["Ga", 0.1667, 0.1667, 0.4449], ["Ga", 0.3333, 0.5, 0.4449], ["Ga", 0.5, 0.8333, 0.4449], ["Ga", 0.5, 0.3333, 0.4449], ["Ga", 0.6667, 0.6667, 0.4449], ["Ga", 0.8333, 1.0, 0.4449], ["Ga", 0.6667, 0.1667, 0.4449], ["Ga", 0.8333, 0.5, 0.4449], ["Ga", 0.0, 0.8333, 0.4449], ["Ga", 1.0, 0.3333, 0.4449], ["N", 0.0, 0.5, 0.4308], ["N", 0.1667, 0.8333, 0.4308], ["N", 0.0, 0.0, 0.4308], ["N", 0.1667, 0.3333, 0.4308], ["N", 0.3333, 0.6667, 0.4308], ["N", 0.3333, 0.1667, 0.4308], ["N", 0.5, 0.5, 0.4308], ["N", 0.6667, 0.8333, 0.4308], ["N", 0.5, 0.0, 0.4308], ["N", 0.6667, 0.3333, 0.4308], ["N", 0.8333, 0.6667, 0.4308], ["N", 0.8333, 0.1667, 0.4308], ["Ga", 0.0, 0.5, 0.3879], ["Ga", 0.1667, 0.8333, 0.3879], ["Ga", 0.0, 0.0, 0.3879], ["Ga", 0.1667, 0.3333, 0.3879], ["Ga", 0.3333, 0.6667, 0.3879], ["Ga", 0.3333, 0.1667, 0.3879], ["Ga", 0.5, 0.5, 0.3879], ["Ga", 0.6667, 0.8333, 0.3879], ["Ga", 0.5, 0.0, 0.3879], ["Ga", 0.6667, 0.3333, 0.3879], ["Ga", 0.8333, 0.6667, 0.3879], ["Ga", 0.8333, 0.1667, 0.3879], ["N", 0.1667, 0.6667, 0.3738], ["N", 0.3333, 1.0, 0.3738], ["N", 0.1667, 0.1667, 0.3738], ["N", 0.3333, 0.5, 0.3738], ["N", 0.5, 0.8333, 0.3738], ["N", 0.5, 0.3333, 0.3738], ["N", 0.6667, 0.6667, 0.3738], ["N", 0.8333, 1.0, 0.3738], ["N", 0.6667, 0.1667, 0.3738], ["N", 0.8333, 0.5, 0.3738], ["N", 0.0, 0.8333, 0.3738], ["N", 1.0, 0.3333, 0.3738], ["H", 0.3333, 1.0, 0.3514], ["H", 0.1667, 0.1667, 0.3514], ["H", 0.3333, 0.5, 0.3514], ["H", 0.5, 0.8333, 0.3514], ["H", 0.6667, 0.6667, 0.3514], ["H", 0.6667, 0.1667, 0.3514], ["H", 0.8333, 0.5, 0.3514], ["H", 0.0, 0.8333, 0.3514], ["H", 1.0, 0.3333, 0.3514], ["Ga", 0.9988, 0.503, 0.0004], ["Ga", 0.1663, 0.8346, 0.0009], ["Ga", 0.0021, 0.0041, 0.001], ["Ga", 0.167, 0.3376, 0.9999], ["Ga", 0.3337, 0.6677, 0.0004], ["Ga", 0.332, 0.1674, 0.0001], ["Ga", 0.4996, 0.4956, 0.9992], ["Ga", 0.6698, 0.8382, 0.999], ["Ga", 0.4971, 0.9998, 0.0001], ["Ga", 0.669, 0.334, 0.0006], ["Ga", 0.8329, 0.6679, 0.9998], ["Ga", 0.8403, 0.1726, 0.9984], ["N", 0.1675, 0.6681, 0.0142], ["N", 0.3323, 0.0019, 0.0143], ["N", 0.1691, 0.1718, 0.0145], ["N", 0.3369, 0.5023, 0.0137], ["N", 0.501, 0.8347, 0.014], ["N", 0.5013, 0.3325, 0.0141], ["N", 0.6652, 0.6672, 0.0128], ["N", 0.8346, 0.0029, 0.014], ["N", 0.6676, 0.1666, 0.0132], ["N", 0.8321, 0.5017, 0.0145], ["N", 0.9995, 0.8337, 0.0143], ["N", 0.0018, 0.3385, 0.0144], ["Ga", 0.1668, 0.6666, 0.057], ["Ga", 0.3334, 0.0005, 0.057], ["Ga", 0.1672, 0.1677, 0.057], ["Ga", 0.3339, 0.5002, 0.0566], ["Ga", 0.5004, 0.8335, 0.0567], ["Ga", 0.5002, 0.3333, 0.0569], ["Ga", 0.6663, 0.6669, 0.0562], ["Ga", 0.8332, 0.0005, 0.0566], ["Ga", 0.6671, 0.1665, 0.0564], ["Ga", 0.8332, 0.5004, 0.0571], ["Ga", 0.9997, 0.8332, 0.057], ["Ga", 0.0, 0.3337, 0.0568], ["N", 0.0, 0.5, 0.0711], ["N", 0.1667, 0.8333, 0.0711], ["N", 0.0, 0.0, 0.0711], ["N", 0.1667, 0.3333, 0.0711], ["N", 0.3333, 0.6667, 0.0711], ["N", 0.3333, 0.1667, 0.0711], ["N", 0.5, 0.5, 0.0711], ["N", 0.6667, 0.8333, 0.0711], ["N", 0.5, 0.0, 0.0711], ["N", 0.6667, 0.3333, 0.0711], ["N", 0.8333, 0.6667, 0.0711], ["N", 0.8333, 0.1667, 0.0711], ["Ga", 0.0, 0.5, 0.114], ["Ga", 0.1667, 0.8333, 0.114], ["Ga", 0.0, 0.0, 0.114], ["Ga", 0.1667, 0.3333, 0.114], ["Ga", 0.3333, 0.6667, 0.114], ["Ga", 0.3333, 0.1667, 0.114], ["Ga", 0.5, 0.5, 0.114], ["Ga", 0.6667, 0.8333, 0.114], ["Ga", 0.5, 0.0, 0.114], ["Ga", 0.6667, 0.3333, 0.114], ["Ga", 0.8333, 0.6667, 0.114], ["Ga", 0.8333, 0.1667, 0.114], ["N", 0.1667, 0.6667, 0.1281], ["N", 0.3333, 1.0, 0.1281], ["N", 0.1667, 0.1667, 0.1281], ["N", 0.3333, 0.5, 0.1281], ["N", 0.5, 0.8333, 0.1281], ["N", 0.5, 0.3333, 0.1281], ["N", 0.6667, 0.6667, 0.1281], ["N", 0.8333, 1.0, 0.1281], ["N", 0.6667, 0.1667, 0.1281], ["N", 0.8333, 0.5, 0.1281], ["N", 0.0, 0.8333, 0.1281], ["N", 1.0, 0.3333, 0.1281], ["Ga", 0.1667, 0.6667, 0.171], ["Ga", 0.3333, 1.0, 0.171], ["Ga", 0.1667, 0.1667, 0.171], ["Ga", 0.3333, 0.5, 0.171], ["Ga", 0.5, 0.8333, 0.171], ["Ga", 0.5, 0.3333, 0.171], ["Ga", 0.6667, 0.6667, 0.171], ["Ga", 0.8333, 1.0, 0.171], ["Ga", 0.6667, 0.1667, 0.171], ["Ga", 0.8333, 0.5, 0.171], ["Ga", 0.0, 0.8333, 0.171], ["Ga", 1.0, 0.3333, 0.171], ["N", 0.0, 0.5, 0.1851], ["N", 0.1667, 0.8333, 0.1851], ["N", 0.0, 0.0, 0.1851], ["N", 0.1667, 0.3333, 0.1851], ["N", 0.3333, 0.6667, 0.1851], ["N", 0.3333, 0.1667, 0.1851], ["N", 0.5, 0.5, 0.1851], ["N", 0.6667, 0.8333, 0.1851], ["N", 0.5, 0.0, 0.1851], ["N", 0.6667, 0.3333, 0.1851], ["N", 0.8333, 0.6667, 0.1851], ["N", 0.8333, 0.1667, 0.1851], ["Ga", 0.0, 0.5, 0.2281], ["Ga", 0.1667, 0.8333, 0.2281], ["Ga", 0.0, 0.0, 0.2281], ["Ga", 0.1667, 0.3333, 0.2281], ["Ga", 0.3333, 0.6667, 0.2281], ["Ga", 0.3333, 0.1667, 0.2281], ["Ga", 0.5, 0.5, 0.2281], ["Ga", 0.6667, 0.8333, 0.2281], ["Ga", 0.5, 0.0, 0.2281], ["Ga", 0.6667, 0.3333, 0.2281], ["Ga", 0.8333, 0.6667, 0.2281], ["Ga", 0.8333, 0.1667, 0.2281], ["N", 0.1667, 0.6667, 0.2421], ["N", 0.3333, 1.0, 0.2421], ["N", 0.1667, 0.1667, 0.2421], ["N", 0.3333, 0.5, 0.2421], ["N", 0.5, 0.8333, 0.2421], ["N", 0.5, 0.3333, 0.2421], ["N", 0.6667, 0.6667, 0.2421], ["N", 0.8333, 1.0, 0.2421], ["N", 0.6667, 0.1667, 0.2421], ["N", 0.8333, 0.5, 0.2421], ["N", 0.0, 0.8333, 0.2421], ["N", 1.0, 0.3333, 0.2421], ["H", 0.3333, 1.0, 0.2645], ["H", 0.1667, 0.1667, 0.2645], ["H", 0.3333, 0.5, 0.2645], ["H", 0.5, 0.8333, 0.2645], ["H", 0.6667, 0.6667, 0.2645], ["H", 0.6667, 0.1667, 0.2645], ["H", 0.8333, 0.5, 0.2645], ["H", 0.0, 0.8333, 0.2645], ["H", 1.0, 0.3333, 0.2645], ["O", 0.6641, 0.8436, 0.9581], ["Y", 0.1616, 0.1854, 0.9325], ["Zr", 0.7483, 0.5996, 0.8687], ["O", 0.1803, 0.6489, 0.9093], ["Zr", 0.8325, 0.5052, 0.9329], ["O", 0.672, 0.3479, 0.959], ["O", 0.9812, 0.5109, 0.9602], ["Y", 0.2311, 0.137, 0.8114], ["O", 0.6822, 0.8362, 0.6577], ["O", 0.8382, 0.6265, 0.6581], ["O", 0.52, 0.0638, 0.8497], ["O", 0.5106, 0.2822, 0.733], ["Y", 0.9019, 0.4715, 0.8144], ["O", 0.213, 0.9362, 0.8346], ["Zr", 0.3932, 0.1005, 0.8762], ["O", 0.7583, 0.3249, 0.7078], ["O", 0.9923, 0.3595, 0.7854], ["Y", 0.5322, 0.8002, 0.8684], ["O", 0.9275, 0.6613, 0.842], ["O", 0.0074, 0.4689, 0.6542], ["O", 0.5728, 0.5485, 0.8383], ["O", 0.023, 0.0102, 0.9616], ["Y", 0.9868, 0.8153, 0.685], ["Zr", 0.5047, 0.3128, 0.9339], ["O", 0.1661, 0.3472, 0.9599], ["O", 0.5763, 0.5409, 0.7783], ["Zr", 0.6282, 0.1386, 0.6798], ["Y", 0.3322, 0.3937, 0.8701], ["O", 0.6076, 0.7862, 0.761], ["O", 0.7799, 0.8065, 0.8634], ["O", 0.7595, 0.0482, 0.8887], ["Y", 0.0064, 0.8443, 0.9349], ["O", 0.0665, 0.6573, 0.7931], ["O", 0.4915, 0.8433, 0.912], ["O", 0.2598, 0.9218, 0.8992], ["O", 0.1762, 0.9753, 0.7748], ["Zr", 0.7425, 0.9485, 0.7966], ["O", 0.9182, 0.7006, 0.7465], ["O", 0.4395, 0.0882, 0.6985], ["O", 0.8603, 0.8571, 0.7838], ["O", 0.5227, 0.5159, 0.6545], ["Y", 0.0788, 0.4333, 0.9279], ["O", 0.4759, 0.044, 0.7656], ["O", 0.1449, 0.9825, 0.7114], ["O", 0.8428, 0.0777, 0.8301], ["O", 0.0896, 0.138, 0.8461], ["O", 0.9959, 0.0012, 0.6597], ["Y", 0.1152, 0.6667, 0.7467], ["Y", 0.5028, 0.657, 0.9361], ["O", 0.1438, 0.3163, 0.6563], ["Y", 0.1817, 0.183, 0.6863], ["O", 0.5557, 0.1802, 0.9045], ["O", 0.2414, 0.2073, 0.7387], ["Y", 0.7411, 0.2352, 0.8718], ["Y", 0.8272, 0.0139, 0.6872], ["O", 0.3219, 0.7446, 0.8484], ["O", 0.7111, 0.4081, 0.8473], ["O", 0.2916, 0.8645, 0.7307], ["Zr", 0.3343, 0.0717, 0.7393], ["Zr", 0.5642, 0.3912, 0.8142], ["O", 0.3323, 0.6687, 0.9592], ["Y", 0.1909, 0.491, 0.6841], ["Y", 0.5329, 0.6692, 0.6848], ["O", 0.1717, 0.8346, 0.96], ["Y", 0.42, 0.6111, 0.7993], ["O", 0.603, 0.5577, 0.7179], ["Y", 0.0176, 0.8084, 0.8052], ["Y", 0.5187, 0.3598, 0.6827], ["O", 0.251, 0.413, 0.8259], ["Y", 0.1354, 0.7335, 0.8712], ["Zr", 0.8781, 0.4863, 0.6798], ["O", 0.0189, 0.0013, 0.9029], ["O", 0.8497, 0.1824, 0.9588], ["Zr", 0.0963, 0.3214, 0.7524], ["O", 0.3462, 0.2052, 0.6564], ["O", 0.8411, 0.6682, 0.959], ["O", 0.3384, 0.414, 0.7023], ["O", 0.9209, 0.6699, 0.9003], ["O", 0.4965, 0.9848, 0.6527], ["O", 0.4046, 0.2484, 0.8438], ["Y", 0.6797, 0.2334, 0.7533], ["O", 0.1513, 0.327, 0.8982], ["O", 0.7279, 0.072, 0.7692], ["Zr", 0.0383, 0.2714, 0.8222], ["O", 0.8705, 0.379, 0.9068], ["O", 0.0407, 0.6503, 0.699], ["O", 0.0588, 0.1606, 0.7846], ["O", 0.7982, 0.1535, 0.6569], ["O", 0.2935, 0.4603, 0.7643], ["O", 0.3506, 0.2416, 0.9012], ["Zr", 0.7352, 0.6947, 0.7494], ["Zr", 0.9068, 0.0106, 0.8708], ["O", 0.8281, 0.8518, 0.7163], ["O", 0.4713, 0.6013, 0.8895], ["O", 0.6711, 0.3295, 0.6556], ["O", 0.9993, 0.1634, 0.719], ["O", 0.7127, 0.3773, 0.7882], ["O", 0.4806, 0.9837, 0.9596], ["O", 0.3383, 0.6678, 0.6569], ["O", 0.9437, 0.3525, 0.8459], ["O", 0.4976, 0.4771, 0.9577], ["O", 0.1605, 0.8484, 0.655], ["Y", 0.3208, 0.8534, 0.6822], ["O", 0.6419, 0.0132, 0.7105], ["Zr", 0.4272, 0.4009, 0.7463], ["Zr", 0.3172, 0.8221, 0.9344], ["Y", 0.0193, 0.0018, 0.7477], ["O", 0.0864, 0.4641, 0.727], ["O", 0.4074, 0.2741, 0.7852], ["O", 0.3404, 0.1833, 0.9592], ["Zr", 0.4886, 0.8689, 0.745], ["Y", 0.3859, 0.903, 0.8147], ["O", 0.5635, 0.8364, 0.8187], ["Y", 0.6753, 0.0314, 0.9357], ["O", 0.3522, 0.75, 0.7777], ["O", 0.6543, 0.4805, 0.9062], ["O", 0.4035, 0.7267, 0.7119]]}, "definitions": "The barrier for holes is the channel's valence edge less the insulator's, and that for electrons is the insulator's conduction edge less the channel's. By our own rule, the glass's valence edge passes over one filled level for every 20 anions, which in oxides usually puts it 0.2 to 0.7 eV under the highest, and with nitrogen can put it further. Its conduction edge passes over up to as many empty levels that are spread over fewer than ten atoms.", "run_times": ["r²SCAN and HSE06 on the channel's crystal (4 atoms): 11 s on 16 vCPUs (Intel Xeon).", "melt, quench and vibrations of the glass with PET-MAD, 6 runs (100 atoms): 1,414 to 1,990 s each on 4 vCPUs (AMD EPYC).", "r²SCAN relaxation of the glass in the DFT code, 6 runs (100 atoms): 198 to 527 s each on 16 vCPUs (AMD EPYC, Intel Xeon).", "levels of the glass in the DFT code, once with HSE06 and twice with dielectric-dependent PBE0, 6 runs (100 atoms): 188 to 588 s each on 16 vCPUs (AMD EPYC, Intel Xeon).", "melt and quench of the insulator on the channel with PET-MAD, 10 runs (285 atoms): 1,338 to 1,732 s each on 16 vCPUs (AMD EPYC, Intel Xeon).", "r²SCAN relaxation of the stack in the DFT code, 10 runs (375 atoms): 435 to 827 s each on 16 vCPUs (AMD EPYC, Intel Xeon)."]}